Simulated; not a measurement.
{"formula": "CoBO3", "space_group": "R-3c", "property": "point defect", "of": {"defect": "Cl on O's site"}, "method": {"name": "HSE06 supercell at one k-point, with the atoms held where r²SCAN left them after a search in PBEsol, and corrected for its size", "program": "VASP 6.6.1, with our DFT code for the band gap and the permittivities, and pydefect 0.10.1 for the correction"}, "notes": ["Charges from +1 to −1 were calculated, in a supercell of 110 atoms whose images lie 9.5 Å apart. There, at one mean-value k-point, away from Γ, VASP relaxed nine defect structures with PBEsol, and then, with r²SCAN, the best at each charge that the defect held. A relaxation stops, often at its first step in the second functional, once it is predicted to gain under 4 meV more in the first or 8 meV in the second, and that gain is counted. One that runs out of steps may have up to 50 meV left. The size correction (after Kumagai and Oba) uses a static permittivity of 8.8.", "Only the nearest neighbours are listed, so longer bonds may be left out. The host's Co may turn high-spin beside a defect, which wasn't sought, so lower states may have been missed.", "HSE06 may make the gap of a non-magnetic compound of Co far too wide, as it does pyrite's by over 1 eV, so levels may lie nearer one edge or both than is given.", "The remaining notes are on the crystal's structure and ground state.", "The gap in r²SCAN is typically 20 to 30% too narrow, by our tests."], "caution": "Some of these results are doubtful; see the notes after them.", "structure": {"cell": {"a": 4.448, "c": 13.652}, "sites": [["Co", "6b", 0, 0, 0], ["B", "6a", 0, 0, 0.25], ["O", "18e", 0.3086, 0, 0.25]], "relaxed_in": "r²SCAN", "starting_structure": "a calculated one from the Open Quantum Materials Database"}, "values": {"host_band_gap_eV": 3.27, "stable_charges": [1, 0], "transition_levels": [{"charges": "+1/0", "above_valence_band_eV": 2.27, "below_conduction_band_eV": 1.0}]}, "ground_state": {"method": "r²SCAN", "program": "our DFT code", "energy_above_hull_meV_per_atom": 42, "magnetic_order": "none"}, "notes_on_the_results": {"notes": ["VASP then ran HSE06 on two of the defect's structures and on the perfect cell, with the atoms held. Those are the states that were stable in r²SCAN or might become so, and the hybrid hasn't tested any other charge. The valence-band top is the perfect cell's highest level, moved by r²SCAN's step from its k-point to the true top, and the gap of 3.3 eV is HSE06's by our DFT code.", "As the Fermi level rises through the gap, the defect's charge goes from +1 to 0. (+1/0) lies 2.27 eV above the valence-band top and 1.00 eV below the conduction-band bottom. No negative state was found to be stable in the gap.", "Counting from the valence-band top, the study from r²SCAN's energies, in the same gap, has (+1/0) at 2.21 eV.", "At a charge of +1, it has 1 B at 1.78 Å and 2 Co at 2.07 Å, where O had 1 B at 1.37 Å and 2 Co at 1.92 Å. At a charge of 0, with one unpaired electron and 83% of the atoms' spin on two Co, it has 1 B at 1.76 Å and 2 Co at 2.07 Å, where O had 1 B at 1.37 Å and 2 Co at 1.92 Å.", "At a charge of 0, HSE06 leaves a force of 0.9 eV/Å, net of any in the perfect cell, on an atom, so that state might gain up to some tenths of an eV by relaxing.", "At a charge of −1 the extra electrons spread widely from each of the search's usual starting structures that settled in PBEsol, whose conduction band lies too low. So three distorted starting structures were relaxed again at a k-point where that band lies 0.09 eV higher. None gave a settled structure with those electrons localised in the gap. A DX centre isn't ruled out."], "on_the_method": {"known_error": "Twenty donors' levels were 0.13 eV from measured ones on average, but the eight deeper than 0.1 eV were 0.3 off and the worst 1.2."}}, "run_times": {"this_property": ["Our DFT code, r²SCAN single point (10 atoms, 100 k-points): 5 s on 4 vCPUs (Intel Xeon).", "Our DFT code, HSE06 single point with band energies (10 atoms, 200 k-points, bands at 2 k-points): 50 s on 16 vCPUs (Intel Xeon).", "Our DFT code, r²SCAN single point with band energies (10 atoms, 245 k-points, bands at 4 k-points): 5 s on 4 vCPUs (Intel Xeon).", "Our DFT code, r²SCAN DFPT Γ-point phonons, permittivity and Born charges with their ground state (10 atoms, 320 k-points, further k-points of its own for the field's response): 26 s on 16 vCPUs (Intel Xeon).", "pydefect, finite-size charge corrections, 9 runs: 2 to 3 s each on 4 vCPUs, summing to 23 s.", "Its runs, timed or not, include those on the perfect crystal, and the semilocal search for the defect's structures."]}}